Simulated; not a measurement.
{"formula": "Sc6Co2Sb", "space_group": "Immm", "property": "magnetic ground state among collinear orders", "method": {"name": "r²SCAN", "program": "dft", "known_error": "On metals of V to Ni other than oxides and halides in our tests, it told rightly whether a magnet has a net moment or is an antiferromagnet in 82 of 96, made strong magnets' net moments 14% too large on average, and gave moments to 13 of 22 that have no magnetic order. Its competing phases and elements may have used any of our builds. Put on one zero, their energies agreed within 0.13 meV per atom in nine of ten, but about one magnetic run in fifty ended in another state."}, "notes": ["The moments are spins alone, and a site's is that within a sphere whose radius is about 0.4 of its atom's shortest bond.", "A label such as Sc2 counts that element's sites, in the structure's order.", "The values with spin–orbit coupling rest on a further run, with no atom moved and the spins started along c. All the others leave it out.", "r²SCAN puts the magnetic metals Cr, Fe and Co too low in energy beside many of their compounds, so one that has been made can seem unstable, most of all where that element is among its competing phases.", "Plain r²SCAN's moments in the antiferromagnetic metals that we tested were about right where the measured ones are large, but 1 to 2 μB too high where those are about 2 μB or less. Plain r²SCAN also gives moments, small or large, to many metals that have no magnetic order."], "caution": "Some of these results are doubtful; see the notes after them.", "values": {"magnetic_order": "antiferromagnetic", "kind_of_order_is_decided_in_this_method": true, "net_moment_μB_per_formula_unit": 0.0, "site_moments_μB": {"Sc2": [0.06, -0.06], "Co2": [0.55, -0.55]}, "with_spin_orbit": {"sizes_of_spin_moments_μB": {"Co": {"from": 0.0, "to": 0.54}}}, "without_it_on_the_same_k_points": {"sizes_of_spin_moments_μB": {"Co": {"from": 0.0, "to": 0.55}}}, "list_of_orders": [{"order": "the ground state's order (spins opposed in half of the Co2–Co2 pairs at 6.73 Å and all at 7.03 Å)", "energy_meV_per_magnetic_atom": -4.2}, {"order": "spins opposed in half of the Co2–Co2 pairs at 6.73 Å and none at 7.03 Å", "energy_meV_per_magnetic_atom": -1.7}, {"order": "spins opposed in all of the Co2–Co2 pairs at 6.73 Å and none at 7.03 Å", "energy_meV_per_magnetic_atom": -0.8}, {"order": "parallel spins on Co2", "energy_meV_per_magnetic_atom": 0}]}, "structure": {"cell": {"a": 8.881, "b": 8.889, "c": 9.216}, "sites": [["Sc", "8l", 0, 0.2838, 0.2352], ["Sc", "8m", 0.1901, 0, 0.1763], ["Sc", "8n", 0.2834, 0.3143, 0], ["Co", "4g", 0, 0.1551, 0], ["Co", "4i", 0, 0, 0.3816], ["Sb", "2b", 0, 0.5, 0.5], ["Sb", "2d", 0.5, 0, 0.5]], "relaxed_in": "r²SCAN", "starting_structure": "a calculated one from the Alexandria database"}, "ground_state": {"method": "r²SCAN", "program": "dft", "energy_above_hull_meV_per_atom": 46}, "notes_on_the_results": {"notes": ["By their coarse meshes of k-points, the list's energies can be several meV off.", "Spins are parallel out to 2.18 Å, and opposed in half of the Co2–Co2 pairs at 6.73 Å and in all at 7.03 Å. The spins form (101) layers 1.5 to 4.9 Å apart, two up and two down. DFT often gives a metal weak moments that the real one lacks, so this one's may not be real.", "This is the lowest state found from nine collinear starts. The list's distances and energies, per magnetic atom, are from rougher runs with fewer k-points, on the structure relaxed from parallel spins. With the full k-points, and relaxed only where that promised a gain, this state lies 4.1 meV per magnetic atom below the state whose large Co spins are parallel. Relaxing this order promised next to no gain, so its structure is the one to which the parallel start relaxed. The list leaves out the state without moments, which lies at +2.4. The atoms that count as magnetic here are half of the Co."]}}